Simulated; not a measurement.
{"formula": "Ca3Zn6Ga5", "space_group": "Pmmn", "property": "electric field gradients and quadrupole couplings", "method": {"name": "r²SCAN", "program": "dft", "known_error": "In our tests on 74 crystals, 83 quadrupole couplings of various elements lay typically 10% from the measured ones, and within 25% four times in five, though small ones can be far off."}, "notes": ["The gradients are for atoms at rest. Vzz is the tensor's principal value of largest size. A coupling is the size of eQVzz/h, for the isotope's tabulated quadrupole moment Q (Stone, IAEA, INDC(NDS)-0833, 2021). A site's number counts its element's sites in the structure's order."], "caution": "Some of these results are doubtful; see the notes after them.", "values": {"sites": {"Ca1": {"Vzz_1e21_V_per_m2": -0.98, "asymmetry": 0.79, "isotope": "43Ca", "quadrupole_coupling_size_MHz": 0.966, "highest_NQR_line_MHz": 0.193}, "Ca2": {"Vzz_1e21_V_per_m2": -0.82, "asymmetry": 0.61, "isotope": "43Ca", "quadrupole_coupling_size_MHz": 0.812, "highest_NQR_line_MHz": 0.167}, "Zn1": {"Vzz_1e21_V_per_m2": -2.66, "asymmetry": 0.1, "isotope": "67Zn", "quadrupole_coupling_size_MHz": 7.83, "highest_NQR_line_MHz": 2.34}, "Zn2": {"Vzz_1e21_V_per_m2": -3.01, "asymmetry": 0.86, "isotope": "67Zn", "quadrupole_coupling_size_MHz": 8.88, "highest_NQR_line_MHz": 2.4}, "Zn3": {"Vzz_1e21_V_per_m2": 3.57, "asymmetry": 0.31, "isotope": "67Zn", "quadrupole_coupling_size_MHz": 10.5, "highest_NQR_line_MHz": 3.1}, "Zn4": {"Vzz_1e21_V_per_m2": 1.73, "asymmetry": 0.45, "isotope": "67Zn", "quadrupole_coupling_size_MHz": 5.11, "highest_NQR_line_MHz": 1.48}, "Ga1": {"Vzz_1e21_V_per_m2": -2.23, "asymmetry": 0.38, "Vzz_axis": "along b", "isotope": "69Ga", "quadrupole_coupling_size_MHz": 9.24, "highest_NQR_line_MHz": 4.73}, "Ga2": {"Vzz_1e21_V_per_m2": 6.14, "asymmetry": 0.55, "Vzz_axis": "at 73° to its shortest bond (to Zn)", "isotope": "69Ga", "quadrupole_coupling_size_MHz": 25.4, "highest_NQR_line_MHz": 13.3}, "Ga3": {"Vzz_1e21_V_per_m2": 3.35, "asymmetry": 0.5, "Vzz_axis": "at 71° to its shortest bond (to Zn)", "isotope": "69Ga", "quadrupole_coupling_size_MHz": 13.8, "highest_NQR_line_MHz": 7.19}}}, "structure": {"origin_choice": 2, "cell": {"a": 4.273, "b": 12.642, "c": 9.552}, "sites": [["Ca", "2a", 0.25, 0.25, 0.2496], ["Ca", "4e", 0.25, 0.5536, 0.2478], ["Zn", "2b", 0.25, 0.75, 0.0465], ["Zn", "2b", 0.25, 0.75, 0.4531], ["Zn", "4e", 0.25, 0.1073, 0.9765], ["Zn", "4e", 0.25, 0.5877, 0.6131], ["Ga", "2a", 0.25, 0.25, 0.7596], ["Ga", "4e", 0.25, 0.1124, 0.5302], ["Ga", "4e", 0.25, 0.5893, 0.8818]], "relaxed_in": "r²SCAN", "starting_structure": "a calculated one from the Alexandria database"}, "ground_state": {"method": "r²SCAN", "program": "dft", "energy_above_hull_meV_per_atom": 38, "magnetic_order": "none"}, "notes_on_the_results": {"notes": ["At Ga3, a coarser mesh of k-points changes the gradient by 5%.", "By Löwdin's projections, Ga1's p orbital along the axis of Vzz holds 0.91 electrons, and the two across it 0.97 each on average; Ga2's p orbital along the axis of Vzz holds 0.80 electrons, and the two across it 1.04 each on average; Ga3's p orbital along the axis of Vzz holds 1.01 electrons, and the two across it 1.08 each on average. These counts move charge from anions to cations, so they compare only between sites with like neighbours, and to about 0.03 electron. In our tests such counts followed large changes of a gradient, but not always those of about 10%.", "At Ca1, Ca2, Zn1, Zn2, Zn3 and Zn4, a coarser mesh of k-points may change the gradient by up to a quarter, or by 0.04 × 10²¹ V/m² where it is small.", "Where the asymmetry is near 1, Vzz's sign and axis say little."]}, "run_times": {"this_property": ["r²SCAN single point with electric field gradients, 2 runs (28 atoms): 33 s (192 k-points) and 33 s (120 k-points) on 16 vCPUs (Intel Xeon).", "r²SCAN single point (28 atoms, 168 k-points): 67 s on 16 vCPUs (Intel Xeon).", "Together these used 35 vCPU-minutes."]}}